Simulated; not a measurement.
{"fragment": "CH3CH2O", "formula": "C2H5O", "covered_by": "CO*, 12 in the cell, or 10.7 a nm²", "face": "Mo(110)", "about": "Part of a network of reactions for the thermal atomic layer deposition of Mo on itself. The slab was cut from the crystal at rev-vdW-DF2's lattice (a = 3.149 Å), and is 6.7 Å thick, with its lowest 50% of atoms held. In rev-vdW-DF2's tests of this slab with Cl, CO and an adatom, a finer k-mesh than the energies' moved an energy of adsorption by up to 0.03 eV (1.5%), a wider cell (where the site was the same) by 0.02 eV (0.8%), and more held layers by 0.02 eV (0.9%), where the percentages are of those energies' mean size. ", "method": "Plane-wave PAW DFT in our DFT code. rev-vdW-DF2 made the structures and vibrations, from starts that learned potentials proposed, and r²SCAN+rVV10, optB88-vdW and RPBE are single points on those structures. optB88-vdW is close kin to rev-vdW-DF2, so their agreement shows little. RPBE has no dispersion, so it binds large fragments too weakly, to the slab and to each other. A star marks what is adsorbed. Energies are electronic, with no zero-point energy unless they say so. PET-MAD ran with D3 dispersion. The slab is Mo64, with its lowest 32 atoms held, in a cell of 1.12 nm² by 25 Å, with a dipole correction. Its k-mesh is 2×2 shifted for structures and 3×3 for energies, which are extrapolated from a Gaussian smearing of 0.2 eV. Each energy had a search for lower electronic states. rev-vdW-DF2's also tested for a magnet, and the other methods have spin only where it found one. In a bond or a structure the slab's atoms are marked (s) and the layer's (l), and z is from the slab's highest atom under the layer alone. Atoms count as bonded within 1.22 times the sum of their covalent radii plus 0.1 Å, and hollows of different stacking aren't told apart. Wavenumbers are with the slab held still, so by the reduced mass the stretch of a bond to one of its atoms is too low, by up to about half where that atom is much the lighter. The layer is held still too, so the stretch of a heavy atom's bond to one of its light atoms can be several times too low. The layer's copies are spectators, and whatever the equation names is added to them. Every structure has that same count, which stay whole on the slab but are arranged anew, and its energy is taken against the layer alone, as its own search arranged it, which needn't be the lowest way. What is added can squeeze the spectators into the rest of a small cell, which can cost more than on a wide face at this coverage. Only a metal atom that is added, bare or in a complex, may bond to spectators, and not if one of its ligands is their like. Any other bond to one counts as another species, and so as another step. Whether such a layer would form, or last at a process's temperature, isn't tested here.", "the_layer_alone_in_rev-vdW-DF2": {"copies_by_their_bonds": {"C to 1 Mo": 8, "C to 3 Mo": 4}}, "known_errors": ["Against 9 binding energies of H, O and small molecules on Ru, Rh and Ir, derived from measurements, the mean absolute error was 0.33 eV (29% of the mean size) in rev-vdW-DF2, 0.49 (43%) in r²SCAN+rVV10, 0.33 (29%) in optB88-vdW and 0.29 (25%) in RPBE. In rev-vdW-DF2, all of them were too strong. RPBE's error is mostly that of NH₃ and two alkanes, which it binds too weakly or not at all. In rev-vdW-DF2, 7 differences between them of over 0.2 eV (0.61 on average) were 25% off, and 100% had the right sign. So rev-vdW-DF2 missed our pass mark (0.2 eV and 25%, with differences under 50% off and 85% right in sign). Trends between faces are barely tested. No measured case had a halogen, a precursor or a large ligand, or was on Mo or a compound.", "That check is of clean faces. Among spectators only two values were checked, water's binding among O on Ru and CO's barrier to burning among O on Rh (with 0.44 of a layer, against the measured 0.5), and the mean absolute error was 0.18 eV (20% of the mean size) in rev-vdW-DF2, 0.33 (37%) in r²SCAN+rVV10, 0.18 (21%) in optB88-vdW and 0.27 (30%) in RPBE. These are too few for a pass.", "A lower arrangement may exist. A fragment that is no step's reactant has seldom had such a start.", "Of 161 random states and tops on covered faces, a search twice as long from another seed found one lower by over 0.1 eV for 29 (18%), by 1.12 eV at most, and only a higher one for 25. It found one for 1 of the 2 that had none.", "In 14 random cases with no spin in the narrower cells, VASP's r²SCAN+rVV10 gave the saddles' heights over their two ends within 0.008 eV of this program's on average (1.0% of their mean size), and 0.04 eV at worst."], "search": "The learned potential PET-MAD relaxed 72 starts, and then 32 changes to the lowest. Some were set aside, as it bonded to a spectator (3 starts); it broke up (1 start). Another learned potential relaxed the lowest again. DFT relaxed 4 of the proposed structures.", "reaction": "2 CH4(g) + H2O(g) → CH3CH2O* + 2.5 H2(g)", "its_energy_eV": {"covered": {"rev-vdW-DF2": 0.66, "r²SCAN+rVV10": 0.58, "optB88-vdW": 0.63, "RPBE": 2.64, "range": "2.06 eV, 183% of their mean size (0.08 eV without RPBE)", "signs": "agree"}, "clean": {"rev-vdW-DF2": -0.16, "r²SCAN+rVV10": -0.14, "optB88-vdW": -0.27, "RPBE": 0.97}}, "rise_from_the_clean_face_eV": {"rev-vdW-DF2": 0.82, "r²SCAN+rVV10": 0.72, "optB88-vdW": 0.9, "RPBE": 1.68, "range": "0.96 eV, 93% of their mean size (0.18 eV without RPBE)", "signs": "agree"}, "in_rev-vdW-DF2": {"bonded": "O to 3 Mo", "bonded_on_the_clean_face": "O to 3 Mo", "bonds_to_the_slab_Å": {"O8–Mo(s)": [2.14, 2.17, 2.21]}, "own_bonds_Å": {"C1–H2": 1.1, "C1–H3": 1.1, "C1–H4": 1.09, "C1–C5": 1.5, "C5–H6": 1.09, "C5–H7": 1.09, "C5–O8": 1.5}, "bader_charge_e": -0.46, "bader_charges_e": {"C1": 0.03, "H2": 0.03, "H3": 0.04, "H4": 0.05, "C5": 0.37, "H6": 0.06, "H7": 0.06, "O8": -1.09}, "work_function_eV": {"the_layer_alone": 6.63, "with_it": 6.2}, "wavenumbers_cm-1": "103 179 207 244 277 295 404 486 765 797 955 1081 1117 1265 1344 1367 1430 1439 1452 2965 3026 3041 3076 3096", "to_the_nearest_spectators_Å": ["H7–O(l) 2.24", "H4–O(l) 2.27", "H7–O(l) 2.45"], "structure_Å": "C1 0.00 0.00 3.75; H2 -0.92 0.56 3.52; H3 0.28 0.25 4.79; H4 -0.20 -1.08 3.71; C5 1.15 0.41 2.88; H6 2.03 -0.21 3.04; H7 1.43 1.46 3.04; O8 0.85 0.31 1.41; Mo(s) -0.46 1.18 -0.03; Mo(s) 0.48 -1.41 0.08; Mo(s) 2.28 1.02 -0.05; O(l) -0.30 2.88 2.89; O(l) -0.71 -2.98 2.59; O(l) 2.64 3.58 2.89"}, "run_times": ["a search for a fragment's layers with the learned potential PET-MAD (104 atoms): 2,762 s on 16 vCPUs (AMD EPYC).", "anneals by molecular dynamics, and relaxations with a learned potential, and not DFT (88 atoms): 91 s on one shared H100.", "relaxations with a learned potential, and not DFT, 2 runs (88 to 96 atoms): 1 s each on one shared H100.", "rev-vdW-DF2 relaxation of a slab in our DFT code, 8 runs (88 to 96 atoms): 81 to 317 s each on 16 vCPUs (AMD EPYC, Intel Xeon).", "rev-vdW-DF2 single point on a slab in our DFT code, with a search for lower electronic states, 4 runs (88 to 96 atoms): 43 to 470 s each on 16 vCPUs (AMD EPYC, Intel Xeon).", "a search for a fragment's poses with the learned potential PET-MAD (72 atoms): 325 s on 16 vCPUs (AMD EPYC).", "a search for a fragment's poses among spectators with the learned potential PET-MAD (96 atoms): 853 s on 16 vCPUs (Intel Xeon).", "r²SCAN+rVV10 single point on a slab in our DFT code, with a search for lower electronic states, 2 runs (88 to 96 atoms): 214 to 381 s each on 16 vCPUs (AMD EPYC, Intel Xeon).", "optB88-vdW single point on a slab in our DFT code, with a search for lower electronic states, 2 runs (88 to 96 atoms): 65 to 88 s each on 16 vCPUs (AMD EPYC).", "RPBE single point on a slab in our DFT code, with a search for lower electronic states, 2 runs (88 to 96 atoms): 53 to 85 s each on 16 vCPUs (AMD EPYC, Intel Xeon).", "rev-vdW-DF2 force constants of an adsorbate by finite differences in our DFT code, 2 runs (96 atoms): 358 to 1,008 s each on 16 vCPUs (AMD EPYC, Intel Xeon)."]}